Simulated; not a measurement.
{"material": "amorphous Hf₃₆Al₃₅Zr₂₉ oxynitride with 38% N", "nominal_atomic_percent": {"Al": 13.81, "Hf": 14.21, "N": 23.0, "O": 37.53, "Zr": 11.45}, "how_its_cells_were_made": "The learned potential PET-MAD-S 1.6 cooled 6 melts of about 101 atoms (starting temperature 4200 to 4500 K) at 93 to 99 K/ps, with its pressure corrected to DFT's, to 45% of their starting temperature, and then to 300 K in a few ps. VASP, in r²SCAN+rVV10 without spin, then relaxed each glass's atoms and volume at 0 K. Springs kept the hot anions from pairing. So fast a quench leaves more disorder than a real glass has, and the composition may really crystallise or unmix.", "cell": "Number 4 of 6. One cell's values scatter about the glass's.", "atoms_in_the_cell": {"Al": 14, "Hf": 15, "N": 24, "O": 39, "Zr": 12}, "structure": {"method": "A learned potential's quench, last relaxed in r²SCAN+rVV10 by our DFT code.", "cubic_cell_side_angstrom": 10.791, "positions_angstrom": {"Al": [[1.93, 7.18, 4.46], [4.38, 3.63, 4.51], [4.31, 5.05, 9.41], [10.0, 7.19, 3.89], [5.75, 7.58, 9.97], [3.74, 7.01, 1.52], [10.54, 5.12, 8.51], [10.22, 1.9, 3.96], [2.0, 10.56, 4.17], [5.46, 1.44, 2.69], [6.24, 5.97, 1.34], [7.03, 5.09, 5.07], [4.86, 6.85, 4.11], [2.76, 10.65, 6.85]], "Hf": [[9.42, 3.75, 0.83], [6.44, 1.79, 10.22], [3.95, 3.43, 0.93], [5.51, 10.1, 4.74], [9.44, 10.6, 0.19], [9.13, 2.1, 8.65], [1.3, 2.52, 9.44], [9.69, 5.01, 5.71], [7.63, 7.88, 5.6], [6.19, 9.3, 1.65], [1.88, 8.18, 9.37], [9.04, 9.92, 3.17], [1.1, 8.96, 1.87], [1.37, 5.41, 0.36], [1.27, 4.04, 3.59]], "N": [[8.42, 6.28, 4.52], [1.42, 8.78, 3.84], [4.53, 5.4, 0.88], [10.57, 10.7, 1.97], [6.12, 0.18, 6.42], [8.44, 8.89, 7.26], [4.42, 4.57, 7.58], [2.03, 7.28, 0.84], [3.2, 9.52, 8.21], [5.92, 8.59, 8.53], [1.19, 0.09, 5.92], [7.0, 2.72, 7.89], [5.46, 8.0, 5.43], [1.29, 1.76, 3.85], [10.38, 5.46, 1.28], [9.22, 0.63, 4.69], [1.96, 3.73, 1.68], [8.04, 0.56, 9.64], [9.86, 8.07, 2.31], [10.56, 1.73, 10.69], [0.24, 1.7, 7.91], [2.68, 3.97, 5.14], [7.92, 10.27, 1.49], [0.48, 5.92, 4.41]], "O": [[2.38, 10.65, 2.32], [9.56, 8.67, 4.93], [4.97, 10.49, 2.77], [5.57, 10.71, 0.29], [8.87, 6.04, 9.39], [8.65, 0.78, 7.14], [10.02, 2.89, 2.53], [7.17, 9.09, 3.84], [5.55, 7.26, 2.51], [5.95, 5.89, 9.5], [1.9, 9.75, 10.62], [9.27, 4.08, 7.68], [8.02, 3.68, 5.16], [8.02, 3.3, 10.16], [0.45, 8.91, 8.06], [4.25, 2.72, 3.01], [3.55, 10.38, 5.23], [10.77, 4.06, 9.94], [7.18, 5.87, 6.7], [2.71, 4.25, 9.95], [0.72, 6.46, 9.34], [3.01, 1.61, 7.34], [5.86, 2.36, 1.26], [7.79, 5.19, 1.39], [1.18, 4.14, 7.65], [3.46, 6.79, 8.79], [2.82, 7.05, 6.02], [10.27, 6.32, 7.11], [9.7, 8.63, 10.37], [5.42, 5.15, 4.36], [6.97, 7.52, 0.5], [10.61, 3.31, 5.12], [5.04, 3.32, 9.82], [6.59, 1.11, 3.94], [5.14, 0.84, 8.89], [4.53, 8.35, 0.33], [2.82, 1.56, 10.73], [5.4, 2.75, 5.6], [3.27, 6.7, 3.35]], "Zr": [[7.32, 4.74, 8.44], [4.39, 8.04, 7.33], [7.42, 1.73, 5.69], [10.06, 10.28, 6.33], [4.94, 2.55, 7.57], [3.8, 10.53, 10.12], [9.64, 7.79, 8.44], [1.23, 1.41, 1.68], [9.07, 6.92, 0.81], [2.69, 5.19, 6.84], [1.34, 2.21, 6.18], [7.02, 10.28, 8.09]]}}, "density": {"method": "The volume that VASP's r²SCAN+rVV10 gave after the learned potential's quench.", "known_error": "It was 4% from the measured density (root mean square) in 45 oxide glasses and dense films.", "g_per_cm3": 6.75}, "thermal_conductivity": {"method": "Calculated by the harmonic theory of Allen and Feldman, in r²SCAN+rVV10 without spin, by our plane-wave PAW DFT code. That relaxed the cell's atoms again at its volume, to 0.003 eV/Å, and found its force constants by perturbation theory, at 500 eV and Γ. They were interpolated to 4×4×4 wavevectors, with the long-ranged forces of the Born charges. A mode's diffusivity sums its couplings to the others by the heat flux, and we gave that sum's delta function a Gaussian's standard deviation of 1.2 meV, which is four spacings of the lower half of the modes. The modes have Bose–Einstein statistics, and the structure is frozen at every temperature. Anharmonicity, the long free paths of sound waves, any electrons' heat and a film's interfaces are left out.", "known_error": "It usually reads low, and it failed its check on films. For about 55 bulk oxide glasses at room temperature, it gave a median 0.8 of the measured value, and 0.65 to 1.1 for eight in ten. About a quarter of those were measured as diffusivities, which we multiplied by our own heat capacities. For 19 oxide and nitride films the median was 0.8 too, but that range was 0.5 to 1.6, and it predicted the changes between one laboratory's films no better than assuming none. In–Zn and In–Ga–Zn oxides read 0.45 to 0.75, and no oxide of Hf or Zr could be checked. Other temperatures are nearly unchecked, and the cold values can be much lower still, as Si₃N₄'s was at 100 K.", "at_300_k_w_per_m_k": 0.891, "along_x_y_and_z_at_300_k_w_per_m_k": [0.839, 0.889, 0.946], "by_temperature_w_per_m_k": {"100 K": 0.416, "150 K": 0.587, "200 K": 0.719, "250 K": 0.818, "300 K": 0.891, "400 K": 0.986, "500 K": 1.04, "600 K": 1.07}}, "dielectric_response": {"method": "Perturbation theory in r²SCAN+rVV10 by our DFT code, on a shifted 2×2×2 mesh, with the ions' part from the harmonic modes at Γ. One soft mode can dominate that part in a cell.", "known_error": "These weren't themselves checked against measurements. In 356 oxide cells both constants were a median 2% above those of a method in VASP, whose static constant erred by about 25% against measured oxides. That one was 1.6 to 1.8 times too high for five of nine films with much La or Zr, and only 0.4 to 0.6 of the four highest measured constants, those of Nb₂O₅, SrTa₂O₆, LaLuO₃ and a bismuth borate.", "electronic_dielectric_constant": 5.15, "static_dielectric_constant": 20.3, "mean_born_charges_e": {"Al": 2.93, "Hf": 4.65, "N": -3.06, "O": -2.46, "Zr": 4.87}}, "run_times": ["r²SCAN+rVV10 relaxation, perturbation theory with a field and Allen–Feldman sums in our DFT code (104 atoms): 697 s on 16 vCPUs (AMD EPYC)."]}